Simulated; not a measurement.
{"formula": "Sc6RuSb2", "space_group": "P-62m", "property": "optical response and colour of a metal", "method": {"name": "r²SCAN", "program": "dft", "known_error": "In our tests on 21 metals, its reflectance near 633 nm missed the measured one by 4 percentage points in the median, but by 19 to 28 in copper, TiN and AuAl₂, and in an earlier test by 38 in VN."}, "notes": ["The spectrum is that of independent particles, without local fields or spin–orbit coupling. The free electrons' damping isn't calculated, but taken as 0.1 eV. The transitions between bands are smeared by 0.1 eV, and their lifetimes, which would smooth peaks and dips, are left out.", "A reflectance is a flat surface's at normal incidence, and the colour is that of its mirror reflection in daylight. They and ε are means over polarisations. The film is free-standing and has that mean ε, and the sunlight is AM1.5G. The sphere is far smaller than the wavelength, and a value for a range is a mean over photon energy. The dip is the lowest clear local minimum from 390 to 750 nm, and its place is only rough.", "These are the figures of the magnetic order that is given, and can change much with that order. The plasma energy and colour can be far off if the moments are false.", "The lowest plasmon is taken as the first energy at which ε₁ rises through zero with an ε₂ under 2, or under 5 if that zero is sharp. The strongest peak of energy loss can lie far higher. Over 8 eV ε₁ often grazes zero, so the plasmon can be many eV wide, and another zero could have counted. Its energy hasn't been tested against measurement."], "caution": "The crystal's structure or ground state is in some doubt; see the notes after the results.", "values": {"unscreened_plasma_energy_of_free_electrons_eV": 1.75, "least_unscreened_plasma_energy_over_polarisations_eV": 1.59, "polarisation_of_plasmon_and_onset": "along c", "lowest_plasmon_eV": 14.84, "interband_onset_eV": null, "reflectance_percent": {"450 nm": 44, "550 nm": 36, "633 nm": 39, "650 nm": 41}, "permittivity_at_633_nm": {"ε1": 2.1, "ε2": 10}, "dip_in_reflectance": {"wavelength_nm": 570, "reflectance_percent": 34}, "interband_ε2": {"0.5 eV": 52, "0.75 eV": 42, "1 eV": 30, "1.25 eV": 28, "1.5 eV": 19, "2 eV": 9.7, "3 eV": 15, "5 eV": 8.5}, "colour_CIELAB": {"L*": 67, "a*": 2, "b*": -8, "C*": 9}, "sunlight_absorbed_by_an_opaque_piece_percent": 50, "daylight_through_a_10_nm_film_percent": 39, "width_of_hyperbolic_range_eV": 0.0, "absorption_of_a_small_sphere_in_water_um2_per_um3": {"400 to 700 nm": 14, "700 to 1350 nm": 7.0}, "mean_interband_ε2_from_800_to_2500_nm": 33}, "structure": {"cell": {"a": 7.653, "c": 3.955}, "sites": [["Sc", "3f", 0.3926, 0, 0], ["Sc", "3g", 0.7641, 0, 0.5], ["Ru", "1a", 0, 0, 0], ["Sb", "2d", "1/3", "2/3", 0.5]], "relaxed_in": "r²SCAN", "starting_structure": "a calculated one from the Open Quantum Materials Database"}, "ground_state": {"method": "r²SCAN", "program": "dft", "energy_above_hull_meV_per_atom": 12, "magnetic_order": "ferrimagnetic", "kind_of_order_is_decided_in_this_method": false}, "notes_on_the_results": {"notes": ["The free electrons' plasma energy is 1.75 eV (1.6 across c and 2.0 along c). The plasmon is given for light polarised along c, where the crystal conducts best. That polarisation's ε₁ first rises through zero at 0.22 eV, but with an ε₂ of 127 that is too damped to count as a plasmon. The lowest zero that is sharp, or has little loss, is the plasmon at 14.84 eV.", "Up to 8 eV, the mean ε₂ of the transitions between bands has a local peak of 16 at 2.9 eV. For light polarised along c, the ε₂ of the transitions between bands is already over 1 at 0.3 eV, the lowest energy that is looked at, so no onset is given. A clear window, in which it stays under 1 just above the plasmon, is looked for only where the plasmon lies under 5 eV.", "At 633 nm, depending on the polarisation, it reflects 41% across c and 36% along c, a contrast of 5 points.", "Between 0.5 and 5 eV, a small sphere of it in water absorbs with its most prominent peak at 1.96 eV, where its cross-section for each volume is 16 μm² per μm³ and ε is 1.4 + 10i for the polarisation that absorbs most. By 5 eV that cross-section has risen further, to 54. The sphere's plasmon needs ε₁ near −3.5 and a small ε₂.", "From 3.81 eV to 4.05 eV, ε₁ is negative for one polarisation and positive for another, and that is the widest of several such stretches. But to count as hyperbolic it has to be larger in size than ε₂ in both, and no such range is 0.05 eV wide. Within that stretch it comes nearest at 3.87 eV, where ε is 0.59 + 12i across c and −0.85 + 13i along c.", "The remaining notes are on the crystal's structure and ground state.", "The magnetic order is undecided, since the lowest states are too close to rank with confidence. DFT often gives a metal weak moments that the real one lacks, so this one's may not be real."]}, "run_times": {"this_property": ["r²SCAN single point with independent-particle optics (9 atoms, 624 k-points, 92 empty bands, k·p interpolation between the k-points, spin-polarised): 53 min on 16 vCPUs (AMD EPYC)."]}}